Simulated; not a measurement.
{"formula": "Ba2MgZnAs4", "space_group": "I-4m2", "property": "band gap", "method": {"name": "HSE06, without phonons or spin–orbit coupling", "program": "dft", "known_error": "In our tests HSE06 closed several narrow gaps, of up to 0.3 eV, and an optical one of 0.75 eV. A zero can also be false where the real crystal has a lower symmetry."}, "caution": "The crystal's structure or ground state is in some doubt; see the notes after the results.", "values": {"band_gap_eV": 0.0}, "structure": {"cell": {"a": 4.15, "c": 23.654}, "sites": [["Ba", "4e", 0, 0, 0.1108], ["Mg", "2c", 0, 0.5, 0.25], ["Zn", "2d", 0, 0.5, 0.75], ["As", "4e", 0, 0, 0.3161], ["As", "4f", 0, 0.5, 0.5002]], "relaxed_in": "r²SCAN+rVV10", "starting_structure": "a calculated one from the Open Quantum Materials Database"}, "ground_state": {"method": "r²SCAN+rVV10", "program": "dft", "energy_above_hull_meV_per_atom": 63, "band_gap_eV": 0.0, "magnetic_order": "none"}, "notes_on_the_results": {"notes": ["The valence and conduction bands overlap, by at least 0.25 eV.", "The remaining notes are on the crystal's structure and ground state.", "The ground state's bands, in r²SCAN+rVV10, touch or overlap only slightly, and that functional can close a real gap."]}, "run_times": {"this_property": ["HSE06 single point with band energies (8 atoms, 147 k-points, bands at 10 k-points): 70 s on 16 vCPUs (AMD EPYC)."]}}